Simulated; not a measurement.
{"formula": "La2MgPd3Al4", "space_group": "P-4m2", "property": "electric field gradients and quadrupole couplings", "method": {"name": "r²SCAN", "program": "our DFT code", "known_error": "In our tests on 74 crystals, 83 quadrupole couplings of various elements lay typically 10% from the measured ones, and within 25% four times in five, though small ones can be far off."}, "notes": ["The gradients are for atoms at rest. Vzz is the tensor's principal value of largest size. A coupling is the size of eQVzz/h, for the isotope's tabulated quadrupole moment Q (Stone, IAEA, INDC(NDS)-0833, 2021). A site's number counts its element's sites in the structure's order."], "caution": "Some of these results are doubtful; see the notes after them.", "values": {"sites": {"La": {"Vzz_1e21_V_per_m2": 8.11, "asymmetry": 0.17, "isotope": "139La", "quadrupole_coupling_size_MHz": 40.4, "highest_NQR_line_MHz": 8.63}, "Mg": {"Vzz_1e21_V_per_m2": -0.79, "asymmetry": 0.0, "isotope": "25Mg", "quadrupole_coupling_size_MHz": 3.82, "highest_NQR_line_MHz": 1.15}, "Pd1": {"Vzz_1e21_V_per_m2": -4.17, "asymmetry": 0.0, "isotope": "105Pd", "quadrupole_coupling_size_MHz": 66.6, "highest_NQR_line_MHz": 20.0}, "Pd2": {"Vzz_1e21_V_per_m2": -0.96, "asymmetry": 0.71, "isotope": "105Pd", "quadrupole_coupling_size_MHz": 15.3, "highest_NQR_line_MHz": 4.24}, "Al1": {"Vzz_1e21_V_per_m2": -0.3, "asymmetry": 0.0, "Vzz_axis": "along c", "isotope": "27Al", "quadrupole_coupling_size_MHz": 1.06, "highest_NQR_line_MHz": 0.318}, "Al2": {"Vzz_1e21_V_per_m2": -0.3, "asymmetry": 0.0, "Vzz_axis": "along c", "isotope": "27Al", "quadrupole_coupling_size_MHz": 1.08, "highest_NQR_line_MHz": 0.324}, "Al3": {"Vzz_1e21_V_per_m2": -0.68, "asymmetry": 0.34, "Vzz_axis": "along c (towards a neighbouring Pd)", "isotope": "27Al", "quadrupole_coupling_size_MHz": 2.43, "highest_NQR_line_MHz": 0.713}}}, "structure": {"cell": {"a": 4.331, "c": 10.987}, "sites": [["La", "2g", 0, 0.5, 0.2613], ["Mg", "1a", 0, 0, 0], ["Pd", "1b", 0.5, 0.5, 0], ["Pd", "2g", 0, 0.5, 0.6238], ["Al", "1c", 0.5, 0.5, 0.5], ["Al", "1d", 0, 0, 0.5], ["Al", "2g", 0, 0.5, 0.8531]], "relaxed_in": "r²SCAN", "starting_structure": "a calculated one from the Alexandria database"}, "ground_state": {"method": "r²SCAN", "program": "our DFT code", "energy_above_hull_meV_per_atom": 72, "magnetic_order": "none"}, "notes_on_the_results": {"notes": ["By Löwdin's projections, Al1's p orbital along the axis of Vzz holds 0.77 electrons, and the two across it 0.73 each on average; Al2's p orbital along the axis of Vzz holds 0.77 electrons, and the two across it 0.73 each on average; Al3's p orbital along the axis of Vzz holds 0.85 electrons, and the two across it 0.85 each on average. These counts move charge from anions to cations, so they compare only between sites with like neighbours, and to about 0.03 electron. In our tests an imbalance of under 0.2 electron followed the gradient poorly.", "The gradient at Pd1 and Pd2 is what is left of large parts that cancel. In our repeats of gradients over 0.3 × 10²¹ V/m² that passed our other checks, our DFT code's and VASP's sizes differed by over a quarter at 3 of 36 sites of Pd and 12 of 55 of Pt.", "At La, Mg, Pd1 and Pd2, a coarser mesh of k-points may change the gradient by up to a quarter, or by 0.04 × 10²¹ V/m² where it is small."]}, "run_times": {"this_property": ["Our DFT code, r²SCAN single point with electric field gradients, 2 runs (10 atoms): 12 s (968 k-points) and 27 s (1,960 k-points) on 16 vCPUs (Intel Xeon).", "Our DFT code, r²SCAN single point (10 atoms, 432 k-points): 17 s on 4 vCPUs (AMD EPYC).", "Together these used 12 vCPU-minutes."]}}